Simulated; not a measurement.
{"formula": "Sc6WO12", "space_group": "R-3", "property": "point defect", "of": {"defect": "interstitial H"}, "method": {"name": "r²SCAN supercell at one k-point, searched from several starting structures in PBEsol, corrected for its size, and set against HSE06's band edges", "program": "VASP 6.6.1, with our DFT code for the band edges and the permittivity, and pydefect 0.10.1 for the correction", "known_error": "This sort of defect wasn't checked systematically, but donors' levels deeper than 0.1 eV were 0.4 eV from measured ones on average, and anion vacancies' 0.6 eV; formation energies were 0.5 eV off for Schottky and Frenkel pairs, nearly all in halides, and a like calculation of neutral oxygen vacancies was 0.8 eV off."}, "notes": ["Charges from +1 to −1 were calculated, in a supercell of 114 atoms whose images lie 11.1 Å apart. There, at one mean-value k-point, away from Γ, VASP relaxed twelve defect structures with PBEsol, and then, with r²SCAN, the best at each charge that the defect held. A relaxation stops, often at its first step in the second functional, once it is predicted to gain under 4 meV more in the first or 8 meV in the second, and that gain is counted. One that runs out of steps may have up to 50 meV left. The size correction (after Kumagai and Oba) uses a static permittivity of 23 to 34 by axis.", "The remaining notes are on the crystal's structure and ground state.", "In a wide-gap oxide of Ti, V, Nb, Ta, Mo or W, the gap in r²SCAN is typically 0 to 15% below the measured edge of absorption, by our tests."], "caution": "Some of these results are doubtful; see the notes after them.", "values": {"host_band_gap_eV": 4.66, "stable_charges": [1, 0, -1], "transition_levels": [{"charges": "+1/0", "above_valence_band_eV": 3.68, "below_conduction_band_eV": 0.98, "kind": "electron localised at the defect"}, {"charges": "0/-1", "above_valence_band_eV": null, "below_conduction_band_eV": null}], "formation_energy_with_fermi_level_at_valence_band_top_eV": {"+1": -1.95, "0": 1.73, "-1": 5.44}, "formation_energy_with_fermi_level_in_mid_gap_eV": 0.38, "growth_for_these_energies": {"favours_the_defect": "most", "chemical_potentials_from_elements_at_0_K_eV": {"H": -0.71}, "in_equilibrium_with": ["H₂ gas at 1000 K and 1 bar"]}, "unpaired_electrons": {"+1": 0, "0": 1, "-1": 0}, "capture_of_a_carrier": {"charge_before": 0, "captures": "hole", "zero_phonon_line_eV": 3.68, "relaxation_energy_eV": 0.93, "mean_phonon_energy_meV": 82, "huang_rhys_factor": 11.4, "classical_barrier_to_nonradiative_capture_eV": 2.03, "emission_peak_if_radiative_eV": 2.75, "emission_width_at_300_K_eV": 0.68}}, "structure": {"cell": {"a": 9.242, "c": 8.728}, "sites": [["Sc", "18f", 0.0331, 0.2498, 0.639], ["W", "3a", 0, 0, 0], ["O", "18f", 0.0243, 0.1848, 0.8796], ["O", "18f", 0.0242, 0.2169, 0.3945]], "relaxed_in": "r²SCAN", "starting_structure": "a calculated one from the Materials Cloud three-dimensional crystals database, as copied in the data set Massive Atomic Diversity"}, "ground_state": {"method": "r²SCAN", "program": "our DFT code", "energy_above_hull_meV_per_atom": 0, "magnetic_order": "none"}, "notes_on_the_results": {"notes": ["Aligned by the mean electrostatic potential, HSE06's valence-band top lies 0.67 eV below r²SCAN's, and its conduction-band bottom 0.47 eV above r²SCAN's, whose gap is 3.52 eV with the supercell's settings. These values leave out spin–orbit coupling, which narrows the ground state's gap by 0.07 eV. Unless it is said below, a deep level stays put while those edges move, so its depth changes by that edge's shift.", "At the level (+1/0) the electron is localised on a single W (one with 6 O neighbours). Its energy is taken from the orbital that it fills, in the distorted cell with that orbital empty, since r²SCAN would spread it out, and moves with the conduction-band bottom from r²SCAN to HSE06. The level (0/−1) isn't settled, since if the localised electron comes out too deep, it comes out too near the conduction band. The crossing (+1/−1) doesn't depend on that, and lies 3.70 eV above the valence-band top.", "At a charge of +1, it has 1 O at 0.99 Å. At a charge of −1, it has 1 W at 1.68 Å. At a charge of 0 the defect has the localised electron. 71% of its orbital is on one W. The W's 6 bonds to O, of 1.82 to 2.12 Å, lengthen by between 0.00 and 0.07 Å.", "At a charge of 0 the defect can capture a hole from the valence-band top, which frees 3.68 eV. The atoms then move, by 1.6 amu^½ Å in mass-weighted distance, and give 0.93 eV to phonons, so the emission peaks at 2.75 eV. Of that relaxation, 0.31 eV is the correction for the cell's size, mostly for the ions' polarisation beyond it. The motion and its forces are only those within the cell. By the forces that set off that motion, the phonons' mean energy is 82 meV, and so the Huang–Rhys factor is 11. That makes the band 0.65 eV wide at half its height in the cold, and 0.68 eV at 300 K. The two states' parabolas cross 2.0 eV up, which is the classical barrier to capture without light. Any error in HSE06's gap passes into these energies. Stiff modes rule the phonons' mean energy, so the Huang–Rhys factor is a lower bound. The hole is taken from its band's edge, though by this method it first traps itself in this crystal, by 0.60 eV, which would lower the zero-phonon line by as much. In our tests in GaN, this method's emission peaks were 0.15 to 0.9 eV too low.", "By this method an electron also traps itself in the perfect crystal, by 0.81 eV, so no more than the rest of its depth binds it to the defect.", "These numbers aren't settled, and are only for information. Counted from the valence-band top, the runs put the level (0/−1) at 3.72 eV.", "H₂ is taken as no richer than at 1000 K and 1 bar, and all else is at 0 K. Steam and hydrogen's other gaseous compounds are counted only as solids at 0 K, so in a crystal that hydrogen reduces easily the true formation energy is higher. With the Fermi level less than 1.95 eV above the valence-band top its energy is below zero, so it would form until it had pushed the Fermi level back.", "The charge 0 is stable by only 0.02 eV, which is within this method's error, so it may not be stable at all. Only its likeliest places were calculated, so a lower one may have been missed. Only the nearest neighbours are listed, so longer bonds may be left out. In such a compound of W, HSE06's gap may be too wide as well as too narrow, and the levels' depths err with it. The edges' error also passes into the formation energies of charged states, and of those with a shallow or localised carrier."]}, "run_times": {"this_property": ["Our DFT code, HSE06 single point with band energies (19 atoms, 3×3×3 k-mesh, bands at 6 k-points): 71 s on 16 vCPUs (AMD EPYC).", "Our DFT code, r²SCAN single point with band energies (19 atoms, 100 k-points, bands at 4 k-points): 12 s on 4 vCPUs (AMD EPYC).", "Our DFT code, r²SCAN DFPT Γ-point phonons, permittivity and Born charges with their ground state (19 atoms, 54 k-points, further k-points of its own for the field's response): 31 s on 16 vCPUs (AMD EPYC).", "pydefect, finite-size charge corrections, 16 runs: 2 to 5 s each on 4 vCPUs, summing to 62 s.", "Its runs, timed or not, include those on the perfect crystal, and any on an element, but not those behind its hull of competing phases."]}}